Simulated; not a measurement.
{"subject": "Diffusion of one Zn adatom at a B step (with a triangular microfacet) of Au(111)", "series": ["Adatoms at a B step (with a triangular microfacet) of Au(111), in which the adatom changes", "Zn adatoms at a B step (with a triangular microfacet) of metals' close-packed faces, in which the substrate's metal changes"], "substrate": "The cell has Au₉₆ and one adatom, in 11.60 × 13.60 Å at 90°, and is 25.6 Å high. It was cut from the fcc crystal (a = 4.101 Å in r²SCAN+rVV10), with close-packed rows along x, and its lowest 48 atoms are held. The slab is the vicinal (3 3 2) face, whose straight steps have no kinks and lie only five or six rows apart. The clean slab was relaxed in each semilocal method, also from one random shake, which found nothing lower by over 0.02 eV. No other reconstruction was tried, whatever the real face does.", "method": {"r²SCAN+rVV10": "Plane-wave PAW in the DFT code, with a cutoff of 450 eV (the middle of a smooth one), 3 × 3 k-points centred on Γ, Gaussian smearing of 0.15 eV extrapolated to zero, and a dipole correction. Sites and saddles were run without spin, unless a test of each found a lower magnetic state. Each site and saddle is converged to 0.03 eV/Å on DFT's own forces, and each saddle's DFT curvature along its path is negative or nearly zero, unless a doubt says otherwise. Forces had an SCF tolerance of 1e-6 eV an atom, which is looser than the default. Each energy had the default, and the program's search for lower electronic states.", "PBEsol": "Converged in the same way at its own lattice constant (-0.4%), with a cutoff of 420 eV. Its points began at r²SCAN+rVV10's, and it had no search of its own for other sites or paths.", "RPBE": "Converged in the same way at its own lattice constant (+2.4%), with a cutoff of 420 eV. r²SCAN+rVV10's points didn't give its barriers, so it had a search of its own, from those paths.", "search": "The learned potential PET-MAD-S v1.6.0, corrected to this case's 32 r²SCAN+rVV10 points, proposed the structures. From 19 unlike places it found 9 sites and traced 11 paths between sites, and 3 exchanges with one surface atom, of which DFT followed the lowest if it came within about 0.6 eV of the hops. Every energy here is DFT's, but which sites a saddle joins, and the stability of each point in other directions, rest on that corrected potential.", "left_out": "The energies have no zero-point or thermal part, and no spin–orbit coupling. The cell is neutral, and the surface has no defects but those named."}, "known_errors": ["Against 5 measured barriers along steps, r²SCAN+rVV10's median error is 35% (0.27 eV), and against 10 measured Ehrlich–Schwoebel barriers it is 0.15 eV (120% of their mean size), with 0.68 eV the worst. PBEsol's are 39% and 136%, and RPBE's 30% and 98%. Always guessing the median measured value would err by 18% and 0.05 eV (44%), so both miss our marks. It was noticed afterwards that one measured descent probably counts from a trap at the step's brink. Counted so, r²SCAN+rVV10's median error falls to 0.10 eV (85%), which still misses. Real steps have kinks, at which descent can be easier. On flat faces, mostly of metals, r²SCAN+rVV10's barriers have a median error of 26% against 87 measurements, which misses our mark of 20%.", "Against 26 measured adsorption energies of metal atoms, nearly all on metals, r²SCAN+rVV10's median error is 26% (0.53 eV; always guessing the measured median gives 15%), and it binds too strongly in 21. That misses our mark of 10%.", "A harder search from other starts, begun on another potential, was made for 7 random cases of this sort (1 slower one had not ended, and may do worse). It changed none of 27 barriers by over 0.03 eV, and 1 more had a value in only one of the searches. Rearranged structures are only met by chance, and it met one over 0.1 eV below the usual search's lowest in none of those cases.", "In 4 random cases at steps, one more layer with a finer k-mesh and more vacuum changed barriers by a mean of 0.02 eV (4% of their mean size) and at most 0.05 eV, and adsorption energies by a mean of 0.01 eV (1% or less of their mean size) and at most 0.01 eV. It changed one case's Ehrlich–Schwoebel barriers by more, from +0.09 to -0.06 eV by a hop, and from -0.07 to -0.16 by exchange. Wider terraces weren't tried. "], "meanings": "An adsorption energy is from the clean slab and the free atom, and is negative where the atom binds. The terrace's hop runs along the step, between the first and second rows behind the edge's own. A barrier for descending counts from the lowest site at the brink, or from the terrace's if the brink has none. An Ehrlich–Schwoebel barrier is the descent's saddle less that of the terrace's hop. In an exchange the adatom takes the place of an atom of the edge, and pushes it out to the step's foot. Exchange on the terrace and along the foot isn't covered, though on some (100) faces it is the terrace's easier move.", "energies_eV": {"barrier for hopping on the terrace": {"r²SCAN+rVV10": 0.12, "PBEsol": 0.118, "RPBE": 0.096}, "barrier for hopping along the step's foot": {"r²SCAN+rVV10": 0.136, "PBEsol": 0.153, "RPBE": 0.062}, "barrier for descending by a hop": {"r²SCAN+rVV10": 0.158, "PBEsol": 0.168, "RPBE": 0.101}, "Ehrlich–Schwoebel barrier, by a hop": {"r²SCAN+rVV10": -0.034, "PBEsol": -0.035, "RPBE": -0.093}, "barrier for descending by exchange": {"r²SCAN+rVV10": 0.108, "PBEsol": 0.174, "RPBE": 0.134}, "Ehrlich–Schwoebel barrier, by exchange": {"r²SCAN+rVV10": -0.084, "PBEsol": -0.029, "RPBE": -0.06}, "energy at the step's foot, from the terrace": {"r²SCAN+rVV10": -0.551, "PBEsol": -0.547, "RPBE": -0.319}, "adsorption energy at the step's foot": {"r²SCAN+rVV10": -2.1, "PBEsol": -2.029, "RPBE": -1.038}}, "agreement_between_methods": ["The barrier for hopping along the step's foot spans 0.091 eV among these 3 methods, or 78% of their mean size.", "The adsorption energy at the step's foot spans 1.062 eV among these 3 methods, or 62% of their mean size.", "Of descent by a hop and descent by exchange, descent by a hop is lower in RPBE, while descent by exchange is lower in r²SCAN+rVV10, while the two lie within 0.02 eV in PBEsol.", "They agree on the sign of each energy that more than one of them gives."], "rates_per_second": {"about": "At 25, 100, 250 and 400 °C, for crossing one copy of that saddle from the site that its barrier counts from, by transition-state theory with no tunnelling or recrossing. Every method takes r²SCAN+rVV10's prefactors, which treat the adatom alone, on a held slab, as a quantum harmonic oscillator. The prefactors haven't been checked against measurements, and an error of 0.1 eV in a barrier changes a rate 49-fold at 25 °C and 5.6-fold at 400 °C.", "hopping on the terrace": {"prefactor": "1.9e12, 1.9e12, 1.9e12, 1.9e12 (from vibrations of 2.4, 3.2 and 4.8 THz at the site, and 3.9 and 4.9 THz across the saddle)", "note": "The barrier is under 3 kT from 100 °C in RPBE, and from 250 °C in r²SCAN+rVV10 and PBEsol. The motion is then no longer by separate hops, and the rate is only a scale.", "r²SCAN+rVV10": "1.8e10, 4.6e10, 1.3e11, 2.4e11", "PBEsol": "2.0e10, 4.9e10, 1.4e11, 2.5e11", "RPBE": "4.6e10, 9.7e10, 2.3e11, 3.7e11", "fastest_over_slowest": "2.5, 2.1, 1.7, 1.5"}, "hopping along the step's foot": {"prefactor": "1.9e12, 1.9e12, 1.9e12, 1.9e12 (from vibrations of 2.4, 4.1 and 4.7 THz at the site, and 3.9 and 5.9 THz across the saddle)", "note": "The barrier is under 3 kT from 25 °C in RPBE, and from 400 °C in r²SCAN+rVV10 and PBEsol. The motion is then no longer by separate hops, and the rate is only a scale.", "r²SCAN+rVV10": "9.6e9, 2.8e10, 9.4e10, 1.8e11", "PBEsol": "5.0e9, 1.6e10, 6.4e10, 1.4e11", "RPBE": "1.7e11, 2.8e11, 4.9e11, 6.6e11", "fastest_over_slowest": "35, 17, 7.5, 4.8"}, "descending by a hop": {"prefactor": "2.3e12, 2.3e12, 2.3e12, 2.3e12 (from vibrations of 2.5, 3.1 and 4.9 THz at the site, and 3.5 and 4.7 THz across the saddle)", "note": "The barrier is under 3 kT from 250 °C in RPBE, and from 400 °C in r²SCAN+rVV10 and PBEsol. The motion is then no longer by separate hops, and the rate is only a scale.", "r²SCAN+rVV10": "4.9e9, 1.7e10, 6.9e10, 1.5e11", "PBEsol": "3.4e9, 1.2e10, 5.6e10, 1.3e11", "RPBE": "4.5e10, 1.0e11, 2.5e11, 4.0e11", "fastest_over_slowest": "14, 8, 4.4, 3.2"}, "descending by exchange": {"prefactor": "1.9e12, 1.9e12, 1.9e12, 1.9e12 (assumed to be that for hopping on the terrace, so these rates may be tenfold off or more)", "note": "The barrier is under 3 kT from 250 °C in r²SCAN+rVV10 and RPBE, and from 400 °C in PBEsol. The motion is then no longer by separate hops, and the rate is only a scale.", "r²SCAN+rVV10": "2.9e10, 6.7e10, 1.8e11, 3.0e11", "PBEsol": "2.2e9, 8.6e9, 4.1e10, 9.6e10", "RPBE": "1.0e10, 3.0e10, 9.9e10, 1.9e11", "fastest_over_slowest": "13, 7.8, 4.3, 3.1"}}, "sites_and_saddles_in_r²SCAN+rVV10": {"terrace site": {"nearest_neighbours_A": "2 Au at 2.52, 1 Au at 2.57", "distance_beyond_the_edge's_row_A": -4.16, "height_over_the_edge's_row_A": 2.04, "most_displaced_atom_of_the_slab": "Au, by 0.11 Å", "adatom's_Bader_charge_e": 0.46, "adatom's_Hirshfeld_moment_muB": 0.0, "change_in_the_work_function_eV": -0.29, "atoms_around_the_adatom_A": "Zn 0.00 0.00 0.00; Au -1.55 -0.34 -1.96; Au 1.56 -0.34 -1.96; Au 0.00 2.09 -1.50; Au 0.00 -2.68 -2.33; Au -2.93 2.07 -1.50; Au 2.93 2.07 -1.50"}, "saddle on the terrace": {"energy_over_the_terrace_site_eV": 0.12, "nearest_neighbours_A": "2 Au at 2.48, 1 Au at 2.97", "distance_beyond_the_edge's_row_A": -3.58, "height_over_the_edge's_row_A": 2.01, "most_displaced_atom_of_the_slab": "Au, by 0.22 Å", "adatom's_Bader_charge_e": 0.46, "adatom's_Hirshfeld_moment_muB": 0.0, "change_in_the_work_function_eV": -0.28, "adatom's_rough_share_of_the_motion_along_the_path": 0.92, "atoms_around_the_adatom_A": "Zn 0.00 0.00 0.00; Au -0.85 -0.99 -2.10; Au 0.81 1.64 -1.67; Au -2.14 1.43 -1.48; Au 2.10 -0.87 -1.93; Au 0.69 -3.30 -2.43"}, "site at the brink": {"energy_over_the_terrace_site_eV": -0.072, "nearest_neighbours_A": "2 Au at 2.52, 1 Au at 2.57", "distance_beyond_the_edge's_row_A": -0.54, "height_over_the_edge's_row_A": 1.94, "most_displaced_atom_of_the_slab": "Au, by 0.10 Å", "adatom's_Bader_charge_e": 0.43, "adatom's_Hirshfeld_moment_muB": 0.0, "change_in_the_work_function_eV": -0.29, "atoms_around_the_adatom_A": "Zn 0.00 0.00 0.00; Au 1.54 0.87 -1.79; Au -1.55 0.87 -1.79; Au 0.00 -1.59 -2.02; Au 2.92 -1.57 -2.03; Au -2.92 -1.57 -2.02"}, "saddle of the descent by a hop": {"energy_over_the_terrace_site_eV": 0.086, "nearest_neighbours_A": "2 Au at 2.49", "distance_beyond_the_edge's_row_A": 0.99, "height_over_the_edge's_row_A": 1.7, "most_displaced_atom_of_the_slab": "Au, by 0.12 Å", "adatom's_Bader_charge_e": 0.38, "adatom's_Hirshfeld_moment_muB": 0.0, "change_in_the_work_function_eV": -0.29, "adatom's_rough_share_of_the_motion_along_the_path": 0.99, "atoms_around_the_adatom_A": "Zn 0.00 0.00 0.00; Au 1.56 -0.68 -1.81; Au -1.56 -0.69 -1.81; Au 0.00 -3.07 -2.11; Au 0.00 0.92 -3.66; Au 2.92 -3.11 -2.07; Au -2.92 -3.11 -2.07; Au -2.91 0.95 -3.67; Au 2.91 0.95 -3.68"}, "saddle of the descent by exchange": {"energy_over_the_terrace_site_eV": 0.036, "nearest_neighbours_A": "1 Au at 2.44, 1 Au at 2.47, 1 Au at 2.63, 1 Au at 2.91", "distance_beyond_the_edge's_row_A": -1.02, "height_over_the_edge's_row_A": 1.66, "most_displaced_atom_of_the_slab": "Au, by 0.66 Å", "adatom's_Bader_charge_e": 0.5, "adatom's_Hirshfeld_moment_muB": 0.0, "change_in_the_work_function_eV": -0.23, "adatom's_rough_share_of_the_motion_along_the_path": 0.29, "atoms_around_the_adatom_A": "Zn 0.00 0.00 0.00; Au -0.53 1.92 -1.40; Au 1.18 -1.35 -1.69; Au -1.75 -1.12 -1.62; Au 2.28 1.18 -1.36; Au -3.25 1.26 -1.42; Au -0.37 0.36 -3.90; Au -0.38 -3.57 -2.13"}, "site at the step's foot": {"energy_over_the_terrace_site_eV": -0.551, "nearest_neighbours_A": "1 Au at 2.53, 2 Au at 2.66, 2 Au at 2.67", "distance_beyond_the_edge's_row_A": 2.4, "height_over_the_edge's_row_A": -0.22, "most_displaced_atom_of_the_slab": "Au, by 0.40 Å", "adatom's_Bader_charge_e": 0.55, "adatom's_Hirshfeld_moment_muB": 0.0, "change_in_the_work_function_eV": -0.07, "atoms_around_the_adatom_A": "Zn 0.00 0.00 0.00; Au 0.00 -0.90 -2.37; Au -1.43 -2.24 -0.15; Au 1.43 -2.24 -0.15; Au -1.43 1.65 -1.53; Au 1.43 1.65 -1.53; Au 2.92 -0.72 -2.05; Au -2.92 -0.72 -2.05"}, "saddle along the step's foot": {"energy_over_the_terrace_site_eV": -0.415, "nearest_neighbours_A": "1 Au at 2.46, 1 Au at 2.48, 1 Au at 2.69, 1 Au at 2.70", "distance_beyond_the_edge's_row_A": 2.33, "height_over_the_edge's_row_A": -0.18, "most_displaced_atom_of_the_slab": "Au, by 0.23 Å", "adatom's_Bader_charge_e": 0.54, "adatom's_Hirshfeld_moment_muB": 0.0, "change_in_the_work_function_eV": -0.1, "adatom's_rough_share_of_the_motion_along_the_path": 0.79, "atoms_around_the_adatom_A": "Zn 0.00 0.00 0.00; Au -0.01 -2.46 -0.05; Au -0.01 1.80 -1.71; Au 1.48 -0.75 -2.12; Au -1.49 -0.74 -2.12; Au 2.87 -2.34 -0.20; Au -2.89 -2.34 -0.20; Au 2.90 1.73 -1.72; Au -2.91 1.73 -1.72"}}, "clean_surface": {"work_function_eV": {"r²SCAN+rVV10": 5.19, "PBEsol": 5.21, "RPBE": 4.96}}, "free_atom": {"moment_muB": {"r²SCAN+rVV10": 0.0, "PBEsol": 0.0, "RPBE": 0.0}}, "run_times": ["r²SCAN+rVV10 relaxation of a bulk metal in the DFT code (1 atoms): 8 s on 8 vCPUs (AMD EPYC).", "r²SCAN+rVV10 relaxation of a clean slab (96 atoms): 1,033 s on 16 vCPUs (Intel Xeon).", "search for sites and paths on the learned potential PET-MAD-S v1.6.0 (97 atoms): 1,780 s on 8 vCPUs (AMD EPYC).", "r²SCAN+rVV10 single points that steer the search in the DFT code, 5 runs (97 atoms): 17 to 30 s each on one H100.", "search for sites and paths on the learned potential PET-MAD-S v1.6.0, corrected to the DFT points so far, 8 runs (97 atoms): 234 to 809 s each on 8 vCPUs (AMD EPYC, Intel Xeon).", "r²SCAN+rVV10 points that settle a minimum, and its search for lower states, in the DFT code, 4 runs (97 atoms): 43 to 50 s each on one H100.", "r²SCAN+rVV10 points that settle a saddle, and its search for lower states, in the DFT code, 5 runs (97 atoms): 49 to 62 s each on one H100.", "r²SCAN+rVV10 single point of a clean slab, with the search for lower states, in the DFT code (96 atoms): 1,670 s on 16 vCPUs (Intel Xeon).", "r²SCAN+rVV10 states of a free atom in the DFT code (1 atoms): 23 s on 8 vCPUs (AMD EPYC).", "r²SCAN+rVV10 single points for the adatom's vibrations in the DFT code, 6 runs (97 atoms): 28 to 34 s each on one H100.", "PBEsol relaxation of a bulk metal in the DFT code (1 atoms): 7 s on 8 vCPUs (AMD EPYC).", "PBEsol relaxation of a clean slab, 2 runs (96 atoms): 101 to 1,015 s each on 16 vCPUs (Intel Xeon, Intel Xeon 6975P-C).", "PBEsol single point of a clean slab, with the search for lower states, in the DFT code (96 atoms): 1,478 s on 16 vCPUs (Intel Xeon).", "PBEsol states of a free atom in the DFT code (1 atoms): 11 s on 8 vCPUs (AMD EPYC).", "PBEsol points that settle a minimum, and its search for lower states, in the DFT code, 3 runs (97 atoms): 32 to 71 s each on one H100.", "PBEsol points that settle a saddle, and its search for lower states, in the DFT code, 4 runs (97 atoms): 36 to 52 s each on one H100.", "RPBE relaxation of a bulk metal in the DFT code (1 atoms): 7 s on 8 vCPUs (AMD EPYC).", "RPBE relaxation of a clean slab, 2 runs (96 atoms): 78 to 1,030 s each on 16 vCPUs (AMD EPYC, Intel Xeon Platinum 8488C).", "RPBE single point of a clean slab, with the search for lower states, in the DFT code (96 atoms): 596 s on 16 vCPUs (Intel Xeon).", "RPBE states of a free atom in the DFT code (1 atoms): 7 s on 8 vCPUs (AMD EPYC).", "RPBE points that settle a minimum, and its search for lower states, in the DFT code, 5 runs (97 atoms): 34 to 35 s each on one H100.", "RPBE points that settle a saddle, and its search for lower states, in the DFT code, 5 runs (97 atoms): 41 to 56 s each on one H100.", "RPBE single points that steer the search in the DFT code, 3 runs (97 atoms): 13 to 17 s each on one H100."]}